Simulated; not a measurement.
{"formula": "Sr3B2N4", "space_group": "Pm-3m", "property": "infrared spectrum", "method": {"name": "r²SCAN, from the harmonic vibrations at Γ and the Born charges", "program": "dft", "known_error": "In our tests of r²SCAN on 200 measured infrared and Raman lines of 41 crystals, half of the frequencies were within 1.6% and nine in ten within 7%, soft ones worst, but no intensity was compared with a measurement."}, "notes": ["Only a few kinds of bond are examined in naming a mode's motion, so it may also stretch others.", "The lines are at their harmonic, transverse frequencies. Stability away from Γ wasn't calculated. Intensities are areas, averaged over directions and for a mole of the formula as it's written. A relative one has the largest as 100, and is null where symmetry forbids the line. Only the main shares of the kinetic energy are given.", "The remaining notes are on the crystal's structure and ground state.", "The gap in r²SCAN is typically 20 to 30% too narrow, by our tests."], "caution": "Some of these results are doubtful; see the notes after them.", "values": {"infrared_active_lines": 10, "strongest_line_cm-1": 1724, "its_intensity_km_per_mol": 3703, "total_intensity_km_per_mol": 7148, "highest_polar_longitudinal_frequency_cm-1": 1764, "lines": [{"frequency_cm-1": 16, "symmetry": "T1g", "relative_intensity": null, "raman_active": false, "kinetic_energy": "Sr 56%, N 44%"}, {"frequency_cm-1": 76, "symmetry": "Eu", "relative_intensity": null, "raman_active": false, "kinetic_energy": "Sr 100%"}, {"frequency_cm-1": 80, "symmetry": "A2u", "relative_intensity": null, "raman_active": false, "kinetic_energy": "Sr 100%"}, {"frequency_cm-1": 84, "symmetry": "T1g", "relative_intensity": null, "raman_active": false, "kinetic_energy": "N 64%, Sr 36%", "motion": "turns BN₂ groups"}, {"frequency_cm-1": 84, "symmetry": "T2g", "relative_intensity": null, "raman_active": true, "kinetic_energy": "Sr 99%"}, {"frequency_cm-1": 113, "symmetry": "T1u", "relative_intensity": 0, "raman_active": false, "kinetic_energy": "Sr 86%"}, {"frequency_cm-1": 130, "symmetry": "T2g", "relative_intensity": null, "raman_active": true, "kinetic_energy": "Sr 94%"}, {"frequency_cm-1": 130, "symmetry": "T2u", "relative_intensity": null, "raman_active": false, "kinetic_energy": "Sr 87%"}, {"frequency_cm-1": 142, "symmetry": "T1u", "relative_intensity": 26, "raman_active": false, "kinetic_energy": "Sr 59%, N 31%"}, {"frequency_cm-1": 165, "symmetry": "T2u", "relative_intensity": null, "raman_active": false, "kinetic_energy": "N 68%, B 25%", "motion": "shifts BN₂ groups"}, {"frequency_cm-1": 185, "symmetry": "T1u", "relative_intensity": 26, "raman_active": false, "kinetic_energy": "Sr 47%, N 39%"}, {"frequency_cm-1": 186, "symmetry": "Eg", "relative_intensity": null, "raman_active": true, "kinetic_energy": "Sr 100%"}, {"frequency_cm-1": 196, "symmetry": "A1g", "relative_intensity": null, "raman_active": true, "kinetic_energy": "Sr 100%"}, {"frequency_cm-1": 199, "symmetry": "T2g", "relative_intensity": null, "raman_active": true, "kinetic_energy": "N 95%", "motion": "turns BN₂ groups"}, {"frequency_cm-1": 209, "symmetry": "T1u", "relative_intensity": 8, "raman_active": false, "kinetic_energy": "N 67%, B 26%", "motion": "shifts BN₂ groups"}, {"frequency_cm-1": 232, "symmetry": "T1g", "relative_intensity": null, "raman_active": false, "kinetic_energy": "N 92%", "motion": "turns BN₂ groups"}, {"frequency_cm-1": 243, "symmetry": "T2u", "relative_intensity": null, "raman_active": false, "kinetic_energy": "N 67%, B 27%", "motion": "shifts BN₂ groups"}, {"frequency_cm-1": 300, "symmetry": "T1u", "relative_intensity": 3, "raman_active": false, "kinetic_energy": "N 63%, B 31%", "motion": "shifts BN₂ groups"}, {"frequency_cm-1": 317, "symmetry": "T2g", "relative_intensity": null, "raman_active": true, "kinetic_energy": "N 98%", "motion": "turns BN₂ groups"}, {"frequency_cm-1": 319, "symmetry": "T1u", "relative_intensity": 13, "raman_active": false, "kinetic_energy": "N 59%, B 24%, Sr 18%", "motion": "shifts BN₂ groups"}, {"frequency_cm-1": 587, "symmetry": "T2u", "relative_intensity": null, "raman_active": false, "kinetic_energy": "B 74%, N 26%", "motion": "bends BN₂ groups"}, {"frequency_cm-1": 588, "symmetry": "T1u", "relative_intensity": 3, "raman_active": false, "kinetic_energy": "B 74%, N 26%", "motion": "bends BN₂ groups"}, {"frequency_cm-1": 611, "symmetry": "T2u", "relative_intensity": null, "raman_active": false, "kinetic_energy": "B 70%, N 29%", "motion": "bends BN₂ groups"}, {"frequency_cm-1": 615, "symmetry": "T1u", "relative_intensity": 3, "raman_active": false, "kinetic_energy": "B 67%, N 33%", "motion": "bends BN₂ groups"}, {"frequency_cm-1": 1056, "symmetry": "Eg", "relative_intensity": null, "raman_active": true, "kinetic_energy": "N 100%", "motion": "stretches B–N symmetrically"}, {"frequency_cm-1": 1061, "symmetry": "A1g", "relative_intensity": null, "raman_active": true, "kinetic_energy": "N 100%", "motion": "stretches B–N symmetrically"}, {"frequency_cm-1": 1105, "symmetry": "Eg", "relative_intensity": null, "raman_active": true, "kinetic_energy": "N 100%", "motion": "stretches B–N symmetrically"}, {"frequency_cm-1": 1114, "symmetry": "A1g", "relative_intensity": null, "raman_active": true, "kinetic_energy": "N 100%", "motion": "stretches B–N symmetrically"}, {"frequency_cm-1": 1724, "symmetry": "T1u", "relative_intensity": 100, "raman_active": false, "kinetic_energy": "B 72%, N 28%", "motion": "stretches B–N antisymmetrically"}, {"frequency_cm-1": 1748, "symmetry": "T1u", "relative_intensity": 10, "raman_active": false, "kinetic_energy": "B 72%, N 28%", "motion": "stretches B–N antisymmetrically"}]}, "structure": {"cell": {"a": 7.635}, "sites": [["Sr", "1a", 0, 0, 0], ["Sr", "8g", 0.263, 0.263, 0.263], ["B", "3c", 0, 0.5, 0.5], ["B", "3d", 0.5, 0, 0], ["N", "6e", 0.325, 0, 0], ["N", "6f", 0.1753, 0.5, 0.5]], "relaxed_in": "r²SCAN", "starting_structure": "a calculated one from the Materials Project"}, "ground_state": {"method": "r²SCAN", "program": "dft", "energy_above_hull_meV_per_atom": 7, "magnetic_order": "none"}, "notes_on_the_results": {"notes": ["By symmetry, the optical modes are 3A1g + 3Eg + 4T2g, seen in Raman spectra alone; 10T1u, seen in infrared spectra alone; and A2u + Eu + 3T1g + 5T2u, seen in neither.", "The Born charges, as means over directions and each element's atoms, are 2.49 for Sr, 0.78 for B and −2.26 for N. A line's dipole needn't follow from the mean Born charges, since their principal values run from −0.42 to 3.33 for B and from −3.63 to −1.71 for N. A flat surface's strongest phonon polariton, at which the permittivity is −1, lies at 1758 cm⁻¹, and most of its motion is that of lines of higher frequency than the one at 1724 cm⁻¹.", "The lowest vibration at Γ, at 16 cm⁻¹, is too near zero to tell whether the crystal would distort.", "The remaining notes are on the crystal's structure and ground state.", "The crystal lies 7 meV per atom above another structure of this formula, one from OQMD in space group P2_12_12_1."]}, "run_times": {"this_property": ["r²SCAN DFPT Γ-point phonons, permittivity and Born charges with their ground state (27 atoms, 32 k-points, further k-points of its own for the field's response): 62 s on 16 vCPUs (AMD EPYC)."]}}